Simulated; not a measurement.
{"formula": "CrMnB4", "space_group": "P6/mmm", "property": "magnetic ground state among collinear orders", "method": {"name": "r²SCAN", "program": "dft", "known_error": "On metals of V to Ni other than oxides and halides in our tests, it told rightly whether a magnet has a net moment or is an antiferromagnet in 82 of 96, made strong magnets' net moments 14% too large on average, and gave moments to 13 of 22 that have no magnetic order. Its competing phases and elements may have used any of our builds. Put on one zero, their energies agreed within 0.13 meV per atom in nine of ten, but about one magnetic run in fifty ended in another state."}, "notes": ["The moments are spins alone, and a site's is that within a sphere whose radius is about 0.4 of its atom's shortest bond.", "Moments that are too large can reverse the polarisation's sign, as they do in iron.", "r²SCAN puts the magnetic metals Cr, Fe and Co too low in energy beside many of their compounds, so one that has been made can seem unstable, most of all where that element is among its competing phases.", "In our tests r²SCAN made most magnetic metals' net moments too large, a few by over half. A weak moment can be several times too large, and even a large one may not be real."], "caution": "Some of these results are doubtful; see the notes after them.", "structure": {"cell": {"a": 3.01, "c": 6.021}, "sites": [["Cr", "1a", 0, 0, 0], ["Mn", "1b", 0, 0, 0.5], ["B", "4h", "1/3", "2/3", 0.2471]], "relaxed_in": "r²SCAN", "starting_structure": "a calculated one from the Open Quantum Materials Database"}, "values": {"magnetic_order": "ferrimagnetic", "kind_of_order_is_decided_in_this_method": true, "net_moment_μB_per_formula_unit": 0.67, "magnetisation_T": 0.17, "site_moments_μB": {"Cr": -2.17, "Mn": 2.88}, "spin_polarisation_at_fermi_level_percent": -43, "list_of_orders": [{"order": "the ground state's order (spins opposed in none of the Cr–Cr pairs at 2.98 Å, none of the Mn–Mn pairs at 2.98 Å and all of the Cr–Mn pairs at 3.05 Å)", "energy_meV_per_magnetic_atom": -71}, {"order": "spins opposed in none of the Cr–Cr pairs at 2.98 Å, none of the Mn–Mn pairs at 2.98 Å and half of the Cr–Mn pairs at 3.05 Å", "energy_meV_per_magnetic_atom": -33}, {"order": "parallel spins", "energy_meV_per_magnetic_atom": 0}]}, "ground_state": {"method": "r²SCAN", "program": "dft", "energy_above_hull_meV_per_atom": 11}, "notes_on_the_results": {"notes": ["By their coarse meshes of k-points, the list's energies can be several meV off.", "The polarisation is averaged over about 0.1 eV, and is negative since it favours the minority spin.", "Spins are opposed in all of the Cr–Mn pairs at 3.01 Å and in none of the Mn–Mn pairs at 3.01 Å.", "This is the lowest state found from 14 collinear starts. The list's distances and energies, per Cr or Mn atom, are from rougher runs with fewer k-points, on the structure relaxed from parallel spins. With the two compared states relaxed and with the full k-points, this state lies 84 meV per Cr or Mn atom below parallel spins. The list leaves out further states, from +21 up."]}}